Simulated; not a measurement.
{"formula": "Ba2LaRh", "space_group": "P4/nmm", "property": "magnetic ground state among collinear orders", "method": {"name": "r²SCAN", "program": "dft", "known_error": "On metals with no moment on V to Ni or in an f shell in our tests, it told rightly whether a magnet has a net moment or is an antiferromagnet in 4 of 7, gave moments to 7 of 18 that have no magnetic order, and made weak magnets' moments several times too large. Its competing phases and elements may have used any of our builds. Put on one zero, their energies agreed within 0.13 meV per atom in nine of ten, but about one magnetic run in fifty ended in another state."}, "notes": ["The moments are spins alone, and a site's is that within a sphere whose radius is about 0.4 of its atom's shortest bond.", "A label such as Ba1 counts that element's sites, in the structure's order.", "r²SCAN can give a metal moments that are too large, or that the real one lacks, and can choose the wrong order."], "caution": "Some of these results are doubtful; see the notes after them.", "values": {"magnetic_order": "ferromagnetic", "kind_of_order_is_decided_in_this_method": false, "net_moment_μB_per_formula_unit": 0.07, "magnetisation_T": 0.005, "site_moments_μB": {"Ba1": -0.07}, "spin_polarisation_at_fermi_level_percent": -30, "list_of_orders": [{"order": "parallel spins with another filling of the orbitals", "energy_meV_per_magnetic_atom": -12.0}, {"order": "parallel spins", "energy_meV_per_magnetic_atom": 0}, {"order": "no moments", "energy_meV_per_magnetic_atom": 44}]}, "structure": {"origin_choice": 2, "cell": {"a": 4.191, "c": 19.819}, "sites": [["Ba", "2c", 0.25, 0.25, 0.0887], ["Ba", "2c", 0.25, 0.25, 0.7268], ["La", "2c", 0.25, 0.25, 0.4331], ["Rh", "2c", 0.25, 0.25, 0.5802]], "relaxed_in": "r²SCAN", "starting_structure": "a calculated one from the Alexandria database"}, "ground_state": {"method": "r²SCAN", "program": "dft", "energy_above_hull_meV_per_atom": 48}, "notes_on_the_results": {"notes": ["By their coarse meshes of k-points, the list's energies can be several meV off.", "The polarisation is averaged over about 0.1 eV, and is negative since it favours the minority spin.", "The magnetic order is undecided, since a rougher run with opposed spins, which are slight within the atomic spheres, ended near or below parallel spins and wasn't followed up. The values are for the lowest of the other states.", "No state is clearly lower than this one, of those found from six collinear starts. The list's distances and energies, per magnetic atom, are from rougher runs with fewer k-points, on the structure relaxed from parallel spins. With the two compared states relaxed and with the full k-points, the best other state lies 36 meV per magnetic atom higher. One rougher run, whose opposed spins are slight within the atomic spheres, ended 1.5 meV per magnetic atom below parallel spins, and isn't counted among the other states. So parallel spins may lead by less or not at all. The atoms that count as magnetic here are half of the Ba."]}}